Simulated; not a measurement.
{"formula": "Dy2Pd2Cd", "space_group": "P4/mbm", "property": "plasma frequency and Fermi velocity", "method": {"name": "r²SCAN", "program": "Our DFT code and BoltzTraP2 26.3.1", "known_error": "In our tests on 28 metals, its plasma frequencies missed the measured ones by 13% in the median and were mostly too high, most of all in the magnets Fe and FeSn, at 1.7 and 2.6 times the measured."}, "notes": ["BoltzTraP2 interpolated the bands from 1575 irreducible k-points. The sums over the Fermi surface are at 300 K, without spin–orbit coupling. The plasma frequency is Drude's, unscreened. All electrons are taken to have one mean free path λ, which isn't calculated. Correlations that make electrons heavier are left out.", "The remaining notes are on the crystal's structure and ground state.", "Dy is calculated as trivalent, with its 4f electrons held in the core, so their moment and levels are left out. Its PAW file is pslibrary's, regenerated with an added f projector that was set by agreement with VASP."], "values": {"plasma_frequency_eV": 3.95, "rms_fermi_velocity_1e5_m_per_s": 4.36, "resistivity_times_mean_free_path_1e-16_ohm_m2": 15.5, "lowest_plasma_frequency_eV": 3.45, "highest_plasma_frequency_eV": 4.17, "resistivity_times_mean_free_path_along_best_axis_1e-16_ohm_m2": 15.1, "resistivity_times_mean_free_path_along_worst_axis_1e-16_ohm_m2": 16.4}, "structure": {"cell": {"a": 7.652, "c": 3.695}, "sites": [["Dy", "4g", 0.1724, 0.6724, 0], ["Pd", "4h", 0.3711, 0.8711, 0.5], ["Cd", "2b", 0, 0, 0.5]], "relaxed_in": "r²SCAN", "starting_structure": "a calculated one from the Materials Project"}, "ground_state": {"method": "r²SCAN", "program": "our DFT code", "energy_above_hull_meV_per_atom": 0, "magnetic_order_without_4f_moments": "none"}, "notes_on_the_results": {"notes": ["The plasma frequency is 4.17 eV in the ab plane and 3.45 along c, with a root mean square of 3.95. On their own k-mesh, these sums have 0.68 states per eV and atom at the Fermi level.", "The resistivity times λ is 15.1 × 10⁻¹⁶ Ω m² in the ab plane and 16.4 along c, with a harmonic mean of 15.5."]}, "run_times": {"this_property": ["Our DFT code, r²SCAN single point with band energies (10 atoms, 275 k-points, bands at 48 k-points): 22 s on 4 vCPUs (AMD EPYC).", "Our DFT code, r²SCAN single point with band energies, 9 runs (10 atoms, 275 k-points): from 12 s (bands at 320 k-points) to 24 s (bands at 787 k-points) on 16 vCPUs (AMD EPYC), summing to 2.6 min.", "BoltzTraP2, band interpolation and Boltzmann transport, 5 runs (10 atoms, 9 bands): from 7 s (110 irreducible k-points) to 20 s (1,575 irreducible k-points) on 4 vCPUs (Intel Xeon), summing to 55 s.", "Together these used 47 vCPU-minutes."]}}